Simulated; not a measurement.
{"formula": "C6H4CuN5", "space_group": "P-1", "property": "surface energy and band edges", "of": {"face": "(1 2 2)", "termination": "CuN, with N at 0.28 Å beneath it as cut"}, "method": {"name": "r²SCAN+rVV10 on a slab, with HSE06 for the band edges that are marked so", "program": "dft", "known_error": "In our tests on ten faces, ionisation energies were on average 0.4 eV off in HSE06 and 0.8 in r²SCAN, and up to 1.1 and 1.7 too low (MgO), and seven faces' affinities 0.3 and 0.4 eV off on average, and up to 0.9 and 1.2; the surface energy is untested."}, "notes": ["Layers, chains or molecules can stay where the learned potential left them, with forces under the limit, so the outer atoms' moves are unsure.", "The cut breaks 1.9 Cu–N (2.02 Å) bonds per nm², for the two new faces together.", "The slab is bare and stoichiometric. A learned potential (PET-OMat) chose its cut and starting positions, from which r²SCAN+rVV10 relaxed it, with its middle held. A reconstruction may have been missed.", "The remaining notes are on the crystal's structure and ground state.", "The gap in r²SCAN+rVV10 is typically 20 to 30% too narrow, by our tests."], "structure": {"cell": {"a": 5.751, "b": 7.613, "c": 7.973, "alpha": 69.9, "beta": 76.37, "gamma": 84.86}, "sites": [["Cu", "2i", 0.2261, 0.3663, 0.1181], ["C", "2i", 0.0476, 0.0711, 0.6925], ["C", "2i", 0.1393, 0.6389, 0.5525], ["C", "2i", 0.1613, 0.9103, 0.806], ["C", "2i", 0.1756, 0.1623, 0.515], ["C", "2i", 0.1838, 0.8676, 0.2534], ["C", "2i", 0.2767, 0.7186, 0.3782], ["N", "2i", 0.0575, 0.7464, 0.9158], ["N", "2i", 0.0844, 0.302, 0.3933], ["N", "2i", 0.2382, 0.6358, 0.9742], ["N", "2i", 0.3962, 0.9031, 0.796], ["N", "2i", 0.4408, 0.7314, 0.9016], ["H", "2i", 0.2063, 0.5242, 0.6554], ["H", "2i", 0.2895, 0.9358, 0.1178], ["H", "2i", 0.3541, 0.1151, 0.4669], ["H", "2i", 0.4556, 0.6665, 0.3396]], "relaxed_in": "r²SCAN+rVV10", "starting_structure": "a measured one from the Crystallography Open Database", "slab": {"atoms": 192, "thickness_A": 17.9, "surface_cell": {"a": 8.93, "b": 12.36, "gamma": 105.2}}}, "values": {"surface_energy_J_per_m2": 0.18, "ionisation_energy_eV": 4.68, "electron_affinity_eV": 2.78, "ionisation_energy_hse06_eV": 5.43, "electron_affinity_hse06_eV": 2.38, "gap_at_face_eV": 1.9, "tensile_surface_stress_averaged_over_directions_N_per_m": -0.1, "outer_atoms_move_out_from_slab_middle_A": {"N": -0.13, "Cu": -0.66}}, "ground_state": {"method": "r²SCAN+rVV10", "program": "dft", "energy_above_hull_meV_per_atom": 272, "magnetic_order": "none"}, "notes_on_the_results": {"notes": ["The remaining notes are on the crystal's structure and ground state.", "Its volume ends 6% smaller than in the measured structure from which it began. The calculation leaves out thermal and zero-point expansion."]}, "run_times": {"this_property": ["The learned potential PET-OMat, first guess at the structure, which DFT may not use (32 atoms): 21 s on 4 vCPUs (AMD EPYC).", "The learned potential PET-OMat, screening and relaxations of candidate slabs, 4 runs: from 4.7 min (at most 128 atoms, 1 face) to 12 min (at most 128 atoms, 15 faces) on 16 vCPUs, summing to 29 min.", "r²SCAN+rVV10 relaxation in a fixed cell, 5 runs (cell with vacuum): from 27 s (96 atoms, 6 k-points, 7 steps) to 3.4 min (192 atoms, 4 k-points, 19 steps) on 16 vCPUs, summing to 7.9 min.", "r²SCAN+rVV10 single point, 4 runs: from 15 s (32 atoms, 48 k-points) to 58 s (64 atoms, 12 k-points, cell with vacuum) on 4 vCPUs, summing to 2.4 min.", "r²SCAN+rVV10 single point, 6 runs: from 6 s (32 atoms, 54 k-points) to 70 s (192 atoms, 6 k-points, cell with vacuum) on 16 vCPUs, summing to 2.8 min.", "r²SCAN+rVV10 single point with band energies, 3 runs: from 10 s (32 atoms, 36 k-points, bands at 1 k-point) to 2.3 min (192 atoms, 6 k-points, bands at 17 k-points, cell with vacuum) on 16 vCPUs (Intel Xeon), summing to 3.9 min.", "HSE06 single point with band energies (32 atoms, 36 k-points, bands at 2 k-points): 37 s on 16 vCPUs (AMD EPYC).", "HSE06 single point, 2 runs (cell with vacuum): 63 s (64 atoms, 6 k-points) and 73 s (128 atoms, 2 k-points) on 16 vCPUs (Intel Xeon).", "Together these used 12 vCPU-hours.", "These runs were for 3 cuts of its faces together."]}}